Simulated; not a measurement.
{"material": "P4/nmm ZrSiS(001) on P6₃/m Nb₃Se₄(11-20)", "family": "joints between two conductors", "design": {"substrate": "Nb3Se4", "film": "ZrSiS", "fit": 1}, "method": "One abrupt interface between two stoichiometric slabs in vacuum, at 0 K, with the film strained to the substrate. Indices are on the axes of each space group's standard setting. Each crystal was relaxed beforehand in r²SCAN+rVV10 in VASP. The learned potential PET-MAD ranked its faces and endings, and with D3 chose the arrangement, and but for magnetic metals and some other magnets set the film's thinning and inner displacements and each slab's far face, which DFT holds as they are. r²SCAN+rVV10 in our DFT code (PAW, 480 eV, dipole correction) relaxed up to 6 Å on each side of the interface, and the same atoms of each slab alone, for up to three pairs of endings. The values are those of the pair with the highest work of separation less the cost of its two cuts, which is the potential's less what the bare slabs gain in DFT.", "check_against_measurements": {"summary": "The works were compared with published values for 30 pairs. The 6 pairs of solid elements, whose values rest on estimated surface energies, were 0.27 J/m² off (root mean square), but the 24 of a metal on a carbide, nitride or boride, mostly measured as liquid drops and then raised by 28% (the median by which the solid metals' calculated surface energies exceed their liquids' measured surface tensions), were 1.3 J/m² too high on average, and their differences hardly beat predicting none (1.15 against 1.26 J/m²). The work functions of 41 faces, nearly all of elements, were 0.31 eV off, and 0.11 eV too low on average. Works between other compounds, and the distance, are unchecked. About a fifth of the library was added after this comparison: most of its magnets, ordered alloys and semimetals, every crystal of over 24 atoms, and those with Pr, Nd or a noble gas.", "properties": {"work of separation": {"bar": "missed, with an error in a change of 1.18 J/m², against a bar of 0.45 and 1.44 for predicting no change", "least_change_taken_as_resolved": "1.45 J/m²"}, "contact potential": {"bar": "missed, with an error in a change of 0.41 eV, against a bar of 0.30 and 0.82 for predicting no change", "least_change_taken_as_resolved": "0.45 eV"}}}, "warnings": ["Nothing tests how far the two crystals would react in time, or whether this interface could be grown. Other faces, endings or oxygen contents can give very different values."], "caution": "Some of these results are doubtful; see the notes after them.", "substrate": {"formula": "Nb3Se4", "space_group": "P6_3/m", "lattice_lengths_A": [10.063, 10.063, 3.47], "face": "(11-20)", "cells_in_the_ending": 1, "outer_planes_before_relaxing": "Se, Nb at 0.7 Å, NbSe at 1.2 Å, NbSe₂ at 2.0 Å (the cut goes through a plane of Se₂, and leaves it partly filled, with Se)", "on_the_relaxed_bare_face": "each element's outermost atom lies at a depth of 0.0 Å for Se and 1.1 Å for Nb", "bare_work_function_eV": 4.75}, "film": {"formula": "ZrSiS", "space_group": "P4/nmm", "lattice_lengths_A": [3.544, 3.544, 8.116], "face": "(001)", "cells_in_the_ending": 1, "outer_planes_before_relaxing": "S, Zr at 0.9 Å", "on_the_relaxed_bare_face": "each element's outermost atom lies at a depth of 0.0 Å for S, 1.0 Å for Zr and 3.2 Å for Si", "note": "The lattice lengths are the unstrained crystal's, and the bare levels the strained film's.", "bare_work_function_eV": 4.81}, "fit": "5 cells of ZrSiS(001) on 1 of Nb₃Se₄(11-20), with [100] along [0001], in 60.5 Å² and 102 atoms; the film is strained by −1.6% and −2.1% in the plane and +1.9% along its normal", "values": {"work_of_separation_J_per_m2": 0.52, "shortest_distance_across_A": 2.6, "contact_potential_eV": 0.06}, "standard_errors": {}, "definitions": {"work_of_separation_J_per_m2": "The energy to part the interface into two relaxed slabs, with the film still strained.", "shortest_distance_across_A": "The shortest distance between an atom of the substrate and one of the film.", "contact_potential_eV": "The film's work function less the substrate's, on the bare faces that join."}, "search": ["the learned potential PET-MAD, with D3's dispersion, relaxed 32 placings, and has a work of separation of 0.59 J/m² for this one", "Nb₃Se₄ ends, before relaxing and in one cell of its face, in Se, Nb at 0.7 Å, NbSe at 1.2 Å, NbSe₂ at 2.0 Å (the cut goes through a plane of Se₂, and leaves it partly filled, with Se)", "ZrSiS ends, before relaxing and in one cell of its face, in S, Zr at 0.9 Å"], "other_endings": [], "bonding": "shortest distance across 2.60 Å (S–Nb, the film's atom first); contacts within 1.17 times their covalent radii and 0.7 Å of both atoms' shortest: S–Nb 3.3 per nm² at 2.60–3.09 Å, Zr–Se 1.7 per nm² at 2.79 Å", "structure": {"cell_A": [[3.47, 0.0, 0.0], [0.0, 17.43, 0.0], [0.0, 0.0, 44.8]], "symbols": "Se Nb Se Nb Se Se Nb Nb Se Se Nb Se Nb Se Se Nb Se Nb Se Se Nb Nb Se Se Nb Se Nb Se Se Nb Se Nb Se Se Nb Nb Se Se Nb Se Nb Se S Zr Si Si Zr S S Zr Si Si Zr S S Zr Si Si Zr S S Zr Si Si Zr S S Zr Si Si Zr S S Zr Si Si Zr S S Zr Si Si Zr S S Zr Si Si Zr S S Zr Si Si Zr S S Zr Si Si Zr S", "substrate_atoms": 42, "positions_from_the_learned_potential_A": [[2.61, 2.78, 6.68], [0.87, 1.19, 7.84], [2.6, 12.0, 7.95], [0.87, 4.18, 8.39], [2.61, 16.7, 7.88], [2.6, 6.06, 8.79], [2.6, 14.28, 9.04], [0.87, 12.19, 9.85], [0.87, 2.23, 10.12], [0.87, 9.28, 9.98], [2.6, 4.15, 10.6], [0.87, 14.61, 10.87], [2.6, 7.81, 11.22], [2.6, 11.64, 11.89], [0.87, 5.81, 11.88], [0.87, 9.64, 12.57], [2.6, 2.96, 13.01], [0.87, 13.19, 13.29], [2.6, 8.19, 13.82], [2.6, 14.99, 13.92], [2.6, 5.4, 13.95], [0.87, 3.32, 14.89], [0.87, 11.15, 14.93], [0.87, 0.52, 15.02], [2.6, 12.96, 15.56], [0.87, 5.76, 15.83], [2.6, 16.52, 16.29], [2.6, 2.89, 16.95], [0.87, 14.53, 16.92], [0.87, 0.91, 17.63], [2.6, 11.62, 18.01], [0.87, 4.49, 18.27], [2.6, 16.89, 18.87], [2.6, 6.38, 18.79], [2.6, 14.06, 18.95], [0.86, 12.03, 19.85], [0.87, 2.53, 20.04], [0.86, 9.51, 20.59], [2.6, 4.41, 20.49], [0.87, 14.35, 20.82], [2.6, 7.7, 21.05], [0.86, 5.92, 21.76], [0.86, 12.88, 38.12], [2.6, 11.13, 37.13], [2.6, 12.88, 34.96], [0.86, 11.13, 34.95], [0.86, 12.87, 32.78], [2.6, 11.13, 31.86], [0.86, 12.87, 29.82], [2.6, 11.13, 28.9], [2.6, 12.88, 26.74], [0.86, 11.15, 26.73], [0.86, 12.91, 24.57], [2.6, 11.22, 23.5], [0.86, 9.39, 38.12], [2.6, 7.65, 37.13], [2.6, 9.39, 34.96], [0.86, 7.65, 34.95], [0.86, 9.39, 32.78], [2.6, 7.65, 31.86], [0.86, 9.39, 29.82], [2.6, 7.64, 28.9], [2.6, 9.4, 26.72], [0.86, 7.65, 26.7], [0.86, 9.48, 24.55], [2.6, 7.75, 23.61], [0.86, 5.91, 38.12], [2.6, 4.16, 37.13], [2.6, 5.9, 34.96], [0.86, 4.16, 34.95], [0.86, 5.9, 32.78], [2.6, 4.16, 31.86], [0.86, 5.9, 29.82], [2.6, 4.16, 28.9], [2.6, 5.9, 26.71], [0.86, 4.14, 26.71], [0.86, 5.85, 24.55], [2.6, 4.0, 23.51], [0.86, 2.42, 38.12], [2.6, 0.68, 37.13], [2.6, 2.42, 34.96], [0.86, 0.67, 34.95], [0.86, 2.42, 32.78], [2.6, 0.67, 31.86], [0.86, 2.42, 29.82], [2.6, 0.67, 28.9], [2.6, 2.41, 26.73], [0.86, 0.66, 26.74], [0.87, 2.34, 24.56], [2.6, 0.63, 23.52], [0.86, 16.36, 38.12], [2.6, 14.62, 37.13], [2.6, 16.36, 34.96], [0.86, 14.62, 34.95], [0.86, 16.36, 32.78], [2.6, 14.62, 31.86], [0.86, 16.36, 29.82], [2.6, 14.62, 28.9], [2.6, 16.36, 26.75], [0.86, 14.62, 26.75], [0.86, 16.36, 24.58], [2.6, 14.64, 23.64]], "relaxed_positions_A": [[2.61, 2.78, 6.68], [0.87, 1.19, 7.84], [2.6, 12.0, 7.95], [0.87, 4.18, 8.39], [2.61, 16.7, 7.88], [2.6, 6.06, 8.79], [2.6, 14.28, 9.04], [0.87, 12.19, 9.85], [0.87, 2.23, 10.12], [0.87, 9.28, 9.98], [2.6, 4.15, 10.6], [0.87, 14.61, 10.87], [2.6, 7.81, 11.22], [2.6, 11.64, 11.89], [0.87, 5.81, 11.88], [0.87, 9.64, 12.57], [2.6, 2.96, 13.01], [0.87, 13.19, 13.29], [2.6, 8.19, 13.82], [2.6, 14.99, 13.92], [2.6, 5.4, 13.95], [0.87, 3.32, 14.89], [0.87, 11.15, 14.93], [0.87, 0.52, 15.02], [2.6, 12.96, 15.56], [0.87, 5.76, 15.83], [2.6, 16.5, 16.27], [2.6, 2.89, 16.95], [0.87, 14.52, 16.92], [0.87, 0.91, 17.61], [2.6, 11.61, 18.0], [0.87, 4.48, 18.28], [2.6, 16.9, 18.87], [2.6, 6.36, 18.81], [2.6, 14.05, 18.96], [0.87, 12.03, 19.83], [0.87, 2.52, 20.05], [0.87, 9.5, 20.52], [2.6, 4.38, 20.5], [0.87, 14.33, 20.84], [2.6, 7.73, 21.01], [0.87, 5.92, 21.78], [0.86, 12.91, 38.19], [2.6, 11.16, 37.2], [2.6, 12.91, 35.03], [0.86, 11.16, 35.02], [0.87, 12.9, 32.85], [2.6, 11.16, 31.93], [0.86, 12.9, 29.89], [2.6, 11.16, 28.97], [2.6, 12.91, 26.79], [0.87, 11.17, 26.78], [0.87, 12.93, 24.61], [2.6, 11.23, 23.54], [0.86, 9.42, 38.19], [2.6, 7.68, 37.2], [2.6, 9.42, 35.03], [0.86, 7.68, 35.02], [0.87, 9.42, 32.85], [2.6, 7.68, 31.93], [0.86, 9.42, 29.89], [2.6, 7.67, 28.97], [2.6, 9.42, 26.77], [0.87, 7.68, 26.76], [0.87, 9.5, 24.6], [2.6, 7.79, 23.61], [0.86, 5.94, 38.19], [2.6, 4.19, 37.2], [2.6, 5.93, 35.03], [0.86, 4.19, 35.02], [0.87, 5.93, 32.85], [2.6, 4.19, 31.93], [0.86, 5.93, 29.89], [2.6, 4.19, 28.97], [2.6, 5.93, 26.76], [0.87, 4.18, 26.77], [0.87, 5.89, 24.57], [2.6, 4.04, 23.58], [0.86, 2.45, 38.19], [2.6, 0.71, 37.2], [2.6, 2.45, 35.03], [0.86, 0.7, 35.02], [0.87, 2.45, 32.85], [2.6, 0.7, 31.93], [0.86, 2.45, 29.89], [2.6, 0.7, 28.97], [2.6, 2.44, 26.78], [0.87, 0.69, 26.79], [0.87, 2.38, 24.6], [2.6, 0.66, 23.56], [0.86, 16.39, 38.19], [2.6, 14.65, 37.2], [2.6, 16.39, 35.03], [0.86, 14.65, 35.02], [0.87, 16.39, 32.85], [2.6, 14.65, 31.93], [0.86, 16.39, 29.89], [2.6, 14.65, 28.97], [2.6, 16.39, 26.8], [0.87, 14.65, 26.8], [0.87, 16.39, 24.62], [2.6, 14.67, 23.68]], "largest_force_eV_per_A": 0.038}, "notes_on_the_results": {"warnings": ["ZrSiS has few states at its Fermi level, which its faces, strain or doping can therefore move, and it's calculated without spin–orbit coupling."]}, "run_times": ["structure search with the learned potential PET-MAD and D3 (102 atoms): 146 s on 16 vCPUs (AMD EPYC).", "r²SCAN+rVV10 relaxation of a slab in our DFT code, 3 runs (42 to 102 atoms): 80 to 363 s each on 16 vCPUs (Intel Xeon).", "r²SCAN+rVV10 single point of a slab in our DFT code (102 atoms): 509 s on 60 vCPUs (Intel Xeon).", "r²SCAN+rVV10 single point of a slab in our DFT code, 2 runs (42 to 60 atoms): 136 to 416 s each on 16 vCPUs (Intel Xeon)."]}